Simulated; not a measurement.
{"formula": "La2Pd5Ga3", "space_group": "Ibam", "property": "plasma frequency and Fermi velocity", "method": {"name": "r²SCAN", "program": "The DFT code and BoltzTraP2 26.3.1", "known_error": "In our tests on 28 metals, its plasma frequencies missed the measured ones by 13% in the median and were mostly too high, most of all in the magnets Fe and FeSn, at 1.7 and 2.6 times the measured."}, "notes": ["BoltzTraP2 interpolated the bands from 1840 irreducible k-points. The sums over the Fermi surface are at 300 K, without spin–orbit coupling. The plasma frequency is Drude's, unscreened. All electrons are taken to have one mean free path λ, which isn't calculated. Correlations that make electrons heavier are left out."], "structure": {"cell": {"a": 10.822, "b": 11.989, "c": 5.97}, "sites": [["La", "8j", 0.228, 0.1338, 0], ["Pd", "4a", 0, 0, 0.25], ["Pd", "8g", 0, 0.2838, 0.25], ["Pd", "8j", 0.1733, 0.4026, 0], ["Ga", "4b", 0.5, 0, 0.25], ["Ga", "8j", 0.0997, 0.8578, 0]], "relaxed_in": "r²SCAN", "starting_structure": "a calculated one from the Alexandria database"}, "values": {"plasma_frequency_eV": 3.06, "rms_fermi_velocity_1e5_m_per_s": 3.65, "resistivity_times_mean_free_path_1e-16_ohm_m2": 21.2, "lowest_plasma_frequency_eV": 2.46, "highest_plasma_frequency_eV": 3.44, "resistivity_times_mean_free_path_along_best_axis_1e-16_ohm_m2": 18.2, "resistivity_times_mean_free_path_along_worst_axis_1e-16_ohm_m2": 26.3}, "ground_state": {"method": "r²SCAN", "program": "dft", "energy_above_hull_meV_per_atom": 21, "magnetic_order": "none"}, "notes_on_the_results": {"notes": ["The plasma frequency is 3.44 eV along b, 3.20 along a and 2.46 along c, with a root mean square of 3.06. On their own k-mesh, these sums have 0.52 states per eV and atom at the Fermi level.", "The resistivity times λ is 18.2 × 10⁻¹⁶ Ω m² along b, 20.7 along a and 26.3 along c, with a harmonic mean of 21.2."]}, "run_times": {"this_property": ["r²SCAN single point with band energies, 11 runs (20 atoms, 144 k-points): from 20 s (bands at 51 k-points) to 4.8 min (bands at 613 k-points) on 16 vCPUs, summing to 16 min.", "BoltzTraP2, band interpolation and Boltzmann transport, 5 runs (20 atoms, 8 bands): from 3 s (51 irreducible k-points) to 18 s (1,840 irreducible k-points) on 4 vCPUs (AMD EPYC), summing to 34 s.", "Together these used 4.4 vCPU-hours."]}}